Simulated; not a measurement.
{"property": "capture of carriers at a defect's level", "host": "α-quartz SiO₂", "formula": "SiO2", "space_group": "P3_221", "defect": "P on a site of Si", "symbol": "P_Si", "level": "(0/-1)", "method": "Every value is calculated by DFT, and not measured, in our plane-wave PAW DFT code. Each is under its method's name: the screened hybrid HSE06; DD-r²SCAN, which is r²SCAN with a share of 1/ε∞ = 0.417 of unscreened exact exchange; the middle-range hybrid HISS; or plain r²SCAN, whose gap is too narrow. The cell has 144 sites, on r²SCAN's lattice, with one mean-value k-point and smooth cutoffs centred on 510 eV (HSE06 and HISS) and 540 eV (DD-r²SCAN and r²SCAN). Each charge's start came from a search of many sites, shapes and spins in r²SCAN and HSE06, on an earlier build, or from further HSE06 relaxations that bettered it. HSE06 relaxed those starts. To find two states that a downhill path joins, one charge's structure is then given the other charge and relaxed. Each method relaxed both states at those spins, and followed each along the line through the minima, with closed shells kept unpolarised. Lower electronic states were searched for at both minima's structures, and not at the other points. The points take a looser SCF tolerance than the default, which moved a test's energy by under 0.2 meV. Where the carrier leaves its orbital on the defect, the difference of the two curves is extended as a straight line. Levels have Kumagai and Oba's correction (Phys. Rev. B 89, 195205), and count from that method's own band edges. The ions beyond the cell are added, as a second vibration that a point charge displaces, to the relaxation energies, Huang–Rhys factors, light, barriers and cross-sections. Cross-sections follow Alkauskas, Yan and Van de Walle (Phys. Rev. B 90, 075202), on each method's anharmonic curves. All take HSE06's electron–phonon coupling with the bands within 26 meV of the edge, uncorrected for the cell's charge, and a point charge's Sommerfeld factor at HSE06's harmonic mean mass. That analysis is by our own code. There is no spin–orbit coupling, dispersion term, vibrational entropy or narrowing of the gap by vibrations.", "lab_check": {"result": "This kind missed most of the marks that were set before it was compared with measurements. Only its levels passed. The figures are HSE06's, mostly for Si, Ge and GaN, and no gate oxide or silicon nitride was checked.", "levels": "Passed in HSE06 and DD-r²SCAN, and missed in the other two. 55 of 57 were found, and missed by 0.13 eV on average (10% of the gap), and by up to 0.67. DD-r²SCAN's missed by 0.13, HISS's by 0.18 and r²SCAN's by 0.28. Differences within a host missed by 0.14 eV, which is 90% of their mean size, though those over 0.2 eV had the right sign in 93% of pairs. The only three in oxides (Ga₂O₃ and ZnO) were all about 0.4 eV too shallow (34 to 71% of their depth). HSE06's gaps of GaN and AlN are 8% too narrow, and the other hybrids' 5 to 16% too wide. Oxides' gaps may be further off.", "relaxation_energies": "Missed. 20 were too large by 0.17 eV on average (53% of the measured mean), as an offset and not a factor, and the other hybrids' were larger still. In GaN about 0.07 eV of that comes from how the measured ones are defined. Changes within a host were good to 28%, and those over 0.1 eV had the right sign in 96% of pairs. Ten phonon energies were 37% too low, largely as they leave out the ions beyond the cell.", "light": "Missed. All 16 energies were too low, by 0.45 eV on average (17%; DD-r²SCAN's missed by 12% and HISS's by 11%) and by up to 1.3 in ZnO, though changes over 0.2 eV within a host all had the right sign. Ten widths in GaN were within 11% on average, but their order was unreliable.", "cross_sections": "Missed badly. 30 of 44 got a value. The 16 that release under three times their relaxation energy were off by a median factor of 10, and by up to 10⁵. The other 14 were off by a median factor of about 6,000, and by up to 10¹⁰ or more, nearly all too low, as were all 7 at attractive centres.", "barriers": "Missed. The cross-sections' own had a value for only 11, which missed by 0.02 eV on average, or as much as their size. Of the 16 classical barriers on the curves, 8 were under 0.1 eV, and the rest were 0.12 to 2.3 eV. So a high barrier or a small cross-section here doesn't show that the real capture is slow."}, "known_error": "A random sample, of 69 levels of 25 defects, was repeated in HSE06 in a cell about twice as large, at one k-point. In gaps over 2 eV the levels moved by 0.3% of the gap on average, the relaxation energies by 1.5% of their mean and the barriers by 5% of theirs. In narrower gaps those were 1.3%, 7% and 27%, the last mostly in a few cases. Cross-sections typically moved under twofold, but at worst by over 10⁵ (in Ge). By the later, fuller set of those repeats, about one in nine distances between the minima, and one in seven Huang–Rhys factors, moved by 10% or more. Searching 26 crossings in all coordinates changed their barriers by about 20% of their mean, and lowered 5 by over 0.1 eV. In a small cell, VASP's HSE06 repeated 172 sums of the two relaxation energies to 0.3% of their mean in the wider gaps, and to 0.5% in the narrower. In one more it ended in another electronic state, and was 55% higher. A barrier that rests on an extended curve is rough. Searching 61 defects again, with three times the random moves, found a lower state at 7 of their 183 stable charges (4%).", "definitions": "Q is the mass-weighted distance along the straight line from the higher charge's minimum (x = 0) to the lower's (x = 1). A charge's relaxation energy is its energy at the other's structure above its own minimum. Its phonon energy is from the cell's curvature along Q about that minimum, and its Huang–Rhys factor counts the phonons in its relaxation. A barrier on the curves is the least classical energy at which the two states meet, with the carrier at its band's edge. Tunnelling or a crossing off the line can make a real activation energy far lower, and a repulsive centre's field adds to it. Marcus's is (released − λ)²/4λ, for the mean relaxation energy λ, where the two are within twofold. A capture is inverted if it releases more than the final charge's relaxation energy. Light's energies are vertical ones, between the level and that band's edge. They're given where they lie in the gap and both charges keep the carrier on the defect, and don't show that it glows. A width is at half height, for a Gaussian. It takes one vibration along the line for all those in the cell, and so is narrower than they would give wherever soft and stiff ones both take part. A cross-section is for direct capture by many phonons alone, into one final structure, and is the coefficient over √(3kT/m), with the density-of-states mass. It leaves out capture through excited or hydrogen-like states, other vibrations, Auger capture and light, so a real one can be far larger. The carrier is taken to be in its band, though many oxides trap holes by themselves. A host's atom between the sites, with an empty site beside it, has sometimes just swung aside by about 1 Å, with its bonds whole. A small v is a vacancy.", "notes_with_values_in_HSE06_unless_they_name_another_method": ["Some of these results are doubtful; see the notes after them."], "band_gap_eV": {"HSE06": 7.82, "DD-r²SCAN": 10.58, "HISS": 8.97, "r²SCAN": 6.61}, "level_above_valence_band_eV": {"HSE06": 5.32, "DD-r²SCAN": 7.31, "HISS": 6.18, "r²SCAN": 4.51}, "distance_between_the_minima_u½Å": {"HSE06": 8.03, "DD-r²SCAN": 8.42, "HISS": 8.23, "r²SCAN": 7.94}, "longest_move_of_an_atom_Å": {"HSE06": 1.26, "DD-r²SCAN": 1.32, "HISS": 1.29, "r²SCAN": 1.24}, "part_of_each_relaxation_energy_from_ions_beyond_the_cell_eV": 0.33, "states": [{"charge": 0, "net_spin_μB": 1, "structure_in_HSE06": "One P lies on a 4-fold site of Si, with 4 O at 1.59 to 1.69 Å.", "relaxation_energy_eV": {"HSE06": 3.43, "DD-r²SCAN": 3.93, "HISS": 3.79, "r²SCAN": 3.19}, "phonon_energy_meV": {"HSE06": 46, "DD-r²SCAN": 49, "HISS": 48, "r²SCAN": 44}, "Huang_Rhys_factor": {"HSE06": 70.0, "DD-r²SCAN": 76.0, "HISS": 74.0, "r²SCAN": 67.0}}, {"charge": -1, "net_spin_μB": 0, "structure_in_HSE06": "One O lies between the sites, with 2 Si at 1.61 to 1.81 Å. One P lies on a 4-fold site of Si, with 3 O at 1.62 to 1.63 Å. A 2-fold site of O is empty, 1.54 Å from the O and 1.52 Å from the P. Those two atoms are 2.87 Å apart. Of the host's other atoms, these have drawn together: Si–Si from 3.06 to 2.49 Å.", "relaxation_energy_eV": {"HSE06": 2.48, "DD-r²SCAN": 2.59, "HISS": 2.62, "r²SCAN": 2.33}, "phonon_energy_meV": {"HSE06": 50, "DD-r²SCAN": 51, "HISS": 51, "r²SCAN": 48}, "Huang_Rhys_factor": {"HSE06": 46.0, "DD-r²SCAN": 47.0, "HISS": 48.0, "r²SCAN": 44.0}}], "electron_capture": {"reaction": "P_Si(0) + e⁻ → P_Si(-1)", "centre": "neutral", "energy_released_eV": {"HSE06": 2.5, "DD-r²SCAN": 3.27, "HISS": 2.79, "r²SCAN": 2.1}, "barrier_on_the_curves_eV": {"HSE06": 0.0, "HISS": 0.01, "r²SCAN": 0.02}, "Marcus's_barrier_eV": {"HSE06": 0.02, "DD-r²SCAN": 0.0, "HISS": 0.01, "r²SCAN": 0.04}, "emitted_light_eV": {"DD-r²SCAN": 0.68, "HISS": 0.17}, "its_width_at_0_K_eV": {"DD-r²SCAN": 0.54}, "absorbed_light_that_frees_the_carrier_eV": {"HSE06": 5.93, "DD-r²SCAN": 7.2, "HISS": 6.58, "r²SCAN": 5.29}, "direct_multiphonon_cross_section_at_300_K_cm²": {"HSE06": 4.2e-14, "DD-r²SCAN": 1.5e-15, "HISS": 3.1e-14, "r²SCAN": 3.2e-14}, "its_range_among_the_hybrids_in_decades": 1.4, "in_HSE06": {"coupling_eV_per_u½Å": 0.02, "coupling_taken_at": "P_Si(-1)", "Sommerfeld_factor_at_300_K": 1.0, "coefficient_at_300_K_cm³_per_s": 7e-07, "cross_section_cm²": {"150 K": 6.1e-14, "450 K": 3.2e-14}, "its_activation_energy_near_300_K_eV": -0.02}}, "hole_capture": {"reaction": "P_Si(-1) + h⁺ → P_Si(0)", "centre": "attractive", "energy_released_eV": {"HSE06": 5.32, "DD-r²SCAN": 7.31, "HISS": 6.18, "r²SCAN": 4.51}, "barrier_on_the_curves_eV": {"DD-r²SCAN": "over 2.5", "HISS": "over 2.5"}, "Marcus's_barrier_eV": {"HSE06": 0.47, "DD-r²SCAN": 1.26, "HISS": 0.69, "r²SCAN": 0.28}, "emitted_light_eV": {"HSE06": 1.89, "DD-r²SCAN": 3.38, "HISS": 2.4, "r²SCAN": 1.32}, "its_width_at_0_K_eV": {"HSE06": 0.54, "DD-r²SCAN": 0.53, "HISS": 0.54, "r²SCAN": 0.53}, "absorbed_light_that_frees_the_carrier_eV": {"HSE06": 7.81, "DD-r²SCAN": 9.9, "HISS": 8.81}, "doubts_on_the_cross_section": "With the coupling at P_Si(-1) instead, HSE06 gives 4.7e-22 cm². An attractive centre often captures much faster through its hydrogen-like states.", "direct_multiphonon_cross_section_at_300_K_cm²": {"HSE06": 3.5e-20, "DD-r²SCAN": "under 1e-24", "HISS": 1.4e-23, "r²SCAN": 6.1e-17}, "in_HSE06": {"coupling_eV_per_u½Å": 0.0092, "coupling_taken_at": "P_Si(0)", "Sommerfeld_factor_at_300_K": 63.0, "coefficient_at_300_K_cm³_per_s": 2e-13, "cross_section_cm²": {"150 K": 4.7e-20, "450 K": 4.7e-20}, "its_activation_energy_near_300_K_eV": 0.0}}, "agreement_between_methods": {"the_level_lies": {"in the gap's upper half": "HSE06, DD-r²SCAN, HISS and r²SCAN"}, "the_lower_barrier_on_the_curves_is": {"the electron's": "HSE06, DD-r²SCAN, HISS and r²SCAN"}, "the_electron's_capture_is": {"inverted": "HSE06, DD-r²SCAN and HISS", "not inverted": "r²SCAN"}, "the_hole's_capture_is": {"inverted": "HSE06, DD-r²SCAN, HISS and r²SCAN"}, "range_of_λ_among_the_hybrids_as_percent_of_its_mean": 10}, "atoms_in_HSE06": {"orbital_that_takes_the_carrier": "By Löwdin's projections at x = 0.5 and one k-point, which can make like atoms differ, it has 42% on P1 (mostly s), 33% on O4 (mostly p) and 9% on O3 (mostly p), and 0% on the half of the atoms that is furthest from the defect.", "bonds_and_near_distances_that_change_most_Å_from_0_to_-1": ["Si2–O4 3.291 → 1.807", "O4–P1 1.690 → 2.874", "O3–O4 3.25 → 4.20", "Si1–Si2 3.003 → 2.490", "Si2–O5 1.616 → 1.736", "Si2–O7 1.611 → 1.725", "O6–Si2 1.610 → 1.679"], "columns": "atom | place at x = 0, in Å from the defect's middle | move to x = 1, in Å | moments at x = 0 and 1, in μB | Bader charges likewise", "nearest_atoms": ["P1 | 0.00 0.00 0.00 | 0.01 0.08 -0.01 | 0.47 0.00 | 3.09 2.41", "O1 | -0.37 1.36 -0.73 | -0.33 -0.02 0.01 | 0.03 0.00 | -1.63 -1.64", "O2 | 0.10 -1.00 -1.23 | -0.07 0.05 -0.04 | 0.02 0.00 | -1.63 -1.62", "O3 | -1.48 -0.55 0.47 | 0.26 -0.04 0.33 | 0.17 0.00 | -1.59 -1.64", "O4 | 1.65 0.27 0.22 | 1.23 -0.28 -0.13 | 0.19 0.00 | -1.57 -1.65", "Si1 | 2.48 -0.15 1.57 | 0.39 -0.15 0.10 | 0.03 0.00 | 3.34 3.31", "O5 | 4.00 -0.39 1.05 | 0.50 -0.10 0.58 | 0.01 0.00 | -1.67 -1.66", "O6 | 4.39 1.49 -0.78 | 0.22 -0.01 -0.04 | 0.00 0.00 | -1.68 -1.66", "Si2 | 4.92 0.09 -0.18 | -0.23 -0.08 0.17 | 0.00 0.00 | 3.35 3.33", "O7 | 6.41 0.27 0.39 | -0.04 -0.10 -0.09 | 0.00 0.00 | -1.67 -1.66"]}, "curves_in_HSE06": {"columns": "x | Q in u½Å | the cell's energy in eV above its own minimum, of P_Si(0) | of P_Si(-1). Brackets mark a point that the curve leaves out, as one charge's electrons are changing their state there or before it, and a dash one that wasn't obtained.", "points": ["-0.31 | -2.51 | 2.655 | 5.553", "-0.25 | -1.99 | 1.449 | 4.249", "-0.18 | -1.42 | 0.638 | 3.302", "-0.12 | -0.94 | 0.243 | 2.762", "0.00 | 0.00 | 0.000 | 2.152", "0.10 | 0.80 | 0.114 | 1.857", "0.20 | 1.61 | 0.376 | 1.638", "0.30 | 2.41 | 0.709 | 1.441", "0.40 | 3.21 | 1.071 | 1.249", "0.50 | 4.01 | 1.440 | 1.049", "0.60 | 4.82 | 1.801 | 0.831", "0.70 | 5.62 | 2.142 | 0.590", "0.80 | 6.42 | 2.455 | 0.336", "0.90 | 7.22 | 2.752 | 0.109", "1.00 | 8.03 | 3.098 | 0.000", "1.12 | 9.00 | 3.840 | 0.306", "1.16 | 9.34 | 4.284 | 0.631", "1.23 | 9.84 | 5.255 | 1.461", "1.28 | 10.27 | (6.556) | 2.678"]}, "host_crystal": {"primitive_cell_Å": ["4.9192 0.0000 0.0000", "-2.4596 4.2602 0.0000", "0.0000 0.0000 5.4160"], "supercell_matrix": [[-2, 1, 0], [-2, -3, 0], [2, 1, 2]], "nearest_image_Å": 13, "means_over_directions_in_r²SCAN": {"optical_permittivity": 2.4, "static_permittivity": 4.5, "mean_longitudinal_optical_phonon_meV": 124}, "masses_of_one_band_and_valley_in_HSE06": {"electron": {"density_of_states": 0.49, "harmonic_mean": 0.49}, "hole": {"density_of_states": 4.2, "harmonic_mean": 3.0}}}, "notes_on_the_results": {"notes_with_values_in_HSE06_unless_they_name_another_method": ["This P_Si(0) lies 0.17 eV above the lowest that was found at that charge, and so is metastable. The level between the two charges' lowest states is at 5.49 eV from the valence band's edge.", "P_Si(0) is never the lowest charge (a negative U), by at least 0.46 eV: +1 and -1 are equal at 5.96 eV from the valence band's edge.", "In HSE06, DD-r²SCAN, HISS and r²SCAN an atom moves by over 0.6 Å, so one straight vibration describes the change only roughly.", "In HISS the bound on the hole's barrier holds only on this straight line. Two parabolas with the mean relaxation energy would cross at under half that height, so a bent path may be far lower.", "A level that involves a strongly relaxed state can depend on the cell. "]}, "run_times": ["HSE06 relaxation and search for lower electronic states in our DFT code, 4 runs (144 atoms): 16 to 27 s each on one H100.", "HSE06 in our DFT code: both charges' relaxations, the points of both curves, and the searches for lower electronic states (144 atoms): 160 s on one H100.", "HSE06 relaxation of the perfect supercell, and band edges in the primitive cell, in our DFT code (144 atoms): 15 s on one H200.", "HSE06 electron–phonon couplings with the band edges in our DFT code (144 atoms): 110 s on one H100.", "DD-r²SCAN in our DFT code: both charges' relaxations, the points of both curves, and the searches for lower electronic states (144 atoms): 232 s on one H100.", "DD-r²SCAN relaxation of the perfect supercell, and band edges in the primitive cell, in our DFT code (144 atoms): 14 s on one H200.", "HISS in our DFT code: both charges' relaxations, the points of both curves, and the searches for lower electronic states (144 atoms): 263 s on one H100.", "HISS relaxation of the perfect supercell, and band edges in the primitive cell, in our DFT code (144 atoms): 24 s on one H200.", "r²SCAN in our DFT code: both charges' relaxations, the points of both curves, and the searches for lower electronic states (144 atoms): 738 s on 32 vCPUs (AMD EPYC 9755).", "r²SCAN relaxation of the perfect supercell, and band edges in the primitive cell, in our DFT code (144 atoms): 10 s on 32 vCPUs (AMD EPYC)."]}